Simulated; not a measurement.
{"formula": "RbK2BiI6", "space_group": "R3", "property": "Bader charges", "method": {"name": "r²SCAN+rVV10, with Bader's analysis of the density", "program": "our DFT code", "known_error": "In our tests on over 100 crystals, our DFT code's and VASP's mean charges of an element differed by 0.01 e in the median, and by about 0.3 e at most, in perchlorates, where our DFT code's match a calculation with all the electrons."}, "notes": ["A Bader charge is not an oxidation state: in a salt it's usually smaller, and in an alloy it also counts how the atoms share the space.", "Our own script averages the atoms' charges, and gives any maximum of the density on a bond between two like atoms of a non-metal or metalloid to those atoms.", "The values leave out spin–orbit coupling.", "The remaining notes are on the crystal's structure and ground state.", "Without spin–orbit coupling, the gap in r²SCAN+rVV10 of a compound of Pb, Bi or Po can be far wider than the real one, as it is in PbTe and Bi₂Te₃.", "With spin–orbit coupling a gap in r²SCAN+rVV10 is usually too narrow, so it needn't be nearer the real one than the gap without."], "structure": {"cell": {"a": 8.688, "c": 22.039}, "sites": [["Rb", "3a", 0, 0, 0], ["K", "3a", 0, 0, 0.1998], ["K", "3a", 0, 0, 0.7199], ["Bi", "3a", 0, 0, 0.5154], ["I", "9b", 0.0547, 0.353, 0.104], ["I", "9b", 0.0582, 0.6762, 0.2678]], "relaxed_in": "r²SCAN+rVV10", "starting_structure": "a calculated one from the Alexandria database"}, "values": {"mean_charges_e": {"Rb": 0.83, "K": 0.84, "Bi": 1.24, "I": -0.62}, "mean_basin_volumes_Å3": {"Rb": 29.9, "K": 23.2, "Bi": 24.6, "I": 57.8}}, "ground_state": {"method": "r²SCAN+rVV10", "program": "our DFT code", "energy_above_hull_meV_per_atom": 46, "magnetic_order": "none"}, "notes_on_the_results": {"notes": ["The basins leave out 7% of the cell, where the density is under 0.001 electrons per bohr³."]}, "run_times": {"this_property": ["Our DFT code, r²SCAN+rVV10 single point with Bader charges (10 atoms, 98 k-points): 58 s on 4 vCPUs (Intel Xeon)."]}}